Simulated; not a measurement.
{"formula": "Sr3ReH7", "space_group": "P6_3/mmc", "property": "relaxed structure and formation energy", "method": {"name": "r²SCAN", "program": "dft", "known_error": "On compounds other than oxides and halides in our tests, it missed measured formation enthalpies by 0.06 eV per atom and volumes by 1.6% on average. Its competing phases and elements may have used any of our builds. Put on one zero, their energies agreed within 0.13 meV per atom in nine of ten, but about one magnetic run in fifty ended in another state."}, "notes": ["A learned potential took the relaxation's first steps, and DFT finished it. No distortion of lower symmetry was looked for, except any that an order of spins or orbitals brings, so the crystal may be unstable against one.", "The values with spin–orbit coupling rest on a further run, with no atom moved. All the others leave it out.", "The hull is built from a list of measured and predicted phases of these elements, in the same method. Most of those were relaxed by a learned potential and then loosely by DFT, which in a few left the potential's cell as it was.", "In our tests the cohesive energies of 22 transition metals missed by 0.4 eV per atom on average, and a compound carries its elements' errors in proportion.", "The formation energy leaves out zero-point energy, which matters with so much hydrogen.", "A label such as Sr1 counts that element's sites, in the structure's order.", "The formation energy is relative to fcc Sr (ferromagnetic in r²SCAN, unlike the real metal; the moments lower that metal by about 8 meV per Sr atom), hcp Re and H₂ molecules.", "Our list of phases has no other structure of this formula, so none was compared.", "With spin–orbit coupling a gap in r²SCAN is usually too narrow, so it needn't be nearer the real one than the gap without."], "values": {"formation_energy_eV_per_atom": -0.517, "energy_above_hull_meV_per_atom": 44, "cohesive_energy_eV_per_atom": 3.18, "band_gap_eV": 1.03, "gap_is_direct": false, "least_direct_gap_eV": 1.13, "density_g_per_cm3": 4.47, "volume_Å3_per_atom": 15.4, "magnetic_order": "none", "formation_energy_with_spin_orbit_eV_per_atom": -0.51, "band_gap_with_spin_orbit_eV": 0.85, "least_direct_gap_with_spin_orbit_eV": 1.04, "dimensions_of_bonding": 3, "is_polar": false, "nearest_neighbours_Å": {"Re–H": 1.8, "Sr–H": 2.43}, "neighbours": {"Sr1": "6 H at 2.59 Å", "Sr2": "10 H (1 at 2.43, 3 at 2.56 and 6 at 2.76 Å)", "Re": "6 H at 1.80 Å [ReH₆ octahedron]", "H1": "2 Sr at 2.43 Å (180° apart)", "H2": "1 Re at 1.80 Å and 4 Sr (1 at 2.56, 1 at 2.59 and 2 at 2.76 Å)"}, "shortest_distances_of_other_pairs_Å": {"Sr–Re": 3.24, "Sr–Sr": 3.56}, "lowest_mixture_of_other_formulas": [{"formula": "SrH2", "space_group": "Pnma", "share_of_atoms": 0.779, "formation_energy_eV_per_atom": -0.661, "structure_is_from": "the Materials Project"}, {"formula": "SrReH9", "space_group": "P6_3/mmc", "share_of_atoms": 0.143, "formation_energy_eV_per_atom": -0.321, "structure_is_by_analogy": true}, {"formula": "Re", "share_of_atoms": 0.078}], "energy_above_that_mixture_meV_per_atom": 44}, "structure": {"cell": {"a": 5.494, "c": 12.96}, "sites": [["Sr", "2b", 0, 0, 0.25], ["Sr", "4f", "1/3", "2/3", 0.0624], ["Re", "2a", 0, 0, 0], ["H", "2c", "1/3", "2/3", 0.25], ["H", "12k", 0.1511, 0.3022, 0.5834]], "relaxed_in": "r²SCAN", "before_relaxation": {"source": "a guess, made by putting other elements into another crystal's structure, and relaxing or resizing it with learned potentials", "space_group": "P6_3/mmc", "cell": {"a": 5.433, "c": 12.932}, "sites": [["Sr", "2b", 0, 0, 0.25], ["Sr", "4f", "1/3", "2/3", 0.0628], ["Re", "2a", 0, 0, 0], ["H", "2c", "1/3", "2/3", 0.25], ["H", "12k", 0.1524, 0.3048, 0.5845]]}}, "notes_on_the_results": {"notes": ["Through its 6 H, Sr1 shares faces with 2 Re, edges with 6 Sr, and corners with 6 Sr (Sr–H–Sr 171°). Through its 10 H, Sr2 shares faces with 3 Sr and 3 Re, edges with 3 Sr, and corners with 10 Sr. Through its 6 H, Re shares faces with 8 Sr.", "The relaxed crystal is itself among the listed phases, one built by analogy with a form of Mg₃ReH₇.", "No moments survive from a start with parallel spins.", "The band gap is indirect, from Γ to M. The least direct gap lies at M.", "At its size, the gap in r²SCAN is typically 20 to 40% too narrow, by our tests, and can be under half the real one."]}, "run_times": {"relaxation_and_ground_state": ["The learned potential PET-MAD, first guess at the structure, which DFT may not use (22 atoms): 13 s on 4 vCPUs (AMD EPYC).", "r²SCAN single point, 3 runs (22 atoms): from 9 s (32 k-points) to 24 s (50 k-points, spin-polarised) on 4 vCPUs (Intel Xeon), summing to 49 s.", "r²SCAN relaxation (22 atoms, 50 k-points, 5 steps): 6 s on 16 vCPUs (AMD EPYC).", "r²SCAN single point with band energies (22 atoms, 50 k-points, bands at 37 k-points): 6 s on 16 vCPUs (Intel Xeon).", "r²SCAN single point with band energies (22 atoms, 50 k-points, bands at 8 k-points): 12 s on 4 vCPUs (Intel Xeon).", "r²SCAN+SOC single point with band energies, 2 runs (22 atoms, 32 k-points): 11 s (with a search for the band edges over many further k-points) and 15 s (bands at 8 k-points) on 16 vCPUs (Intel Xeon).", "Together these used 15 vCPU-minutes."]}}